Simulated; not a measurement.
{"title": "Ge (adatom) + Si (top layer) → Ge (top layer) + Si (adatom), on Si(001)-2×1, strained by −3.0% in its plane, with its path", "sort": "an adatom's exchange into the top layer", "process": "epitaxy on Si from the vapour, or its doping, pretreatment or contamination", "equation": "Ge (adatom) + Si (top layer) → Ge (top layer) + Si (adatom)", "surface": "Si(001)-2×1, strained by −3.0% in its plane: rows of dimers, eight to a cell. It is clean. Before the step it holds one adatom, in the lowest place that was found outside the top layer. The displaced atom ends wherever the lowest path that was found leaves it, which needn't be its own lowest place.", "series": [{"series": "an adatom's exchange into the top layer, as the strain changes (dopant: Ge; crystal: Si; face: (001)-2×1; cover: none)", "what_changes": "the strain", "here": "strained by −3.0% in its plane"}, {"series": "an adatom's exchange into the top layer, as the dopant changes (crystal: Si; face: (001)-2×1; cover: none; strain: strained by −3.0% in its plane)", "what_changes": "the dopant", "here": "Ge"}], "method": {"slab": "The slab has 7 atomic layers, and was built, before its strain, at the bulk's r²SCAN+rVV10 lattice constants. Its lowest two layers are held, as is the underside's ending of H. The top's reconstruction and cover were chosen, and weren't tested against others. For this record DFT relaxed all but the 64 held atoms of the slab's 145 (GeSi₁₁₂H₃₂), in a periodic cell of 14.91 by 14.91 Å at 90° (2.22 nm²) that is 22.5 Å high.", "dft": "Plane-wave PAW DFT in our DFT code, with a cutoff of 510 eV (around which the plane waves fade out), the single k-point (0.25, 0.25), Gaussian smearing of 0.02 eV and a dipole correction. Structures were converged on r²SCAN+rVV10's own forces, to 0.03 eV/Å unless a doubt says otherwise, by our optimiser, in which a learned potential only chooses the next point. Each energy is then a single point with a search for lower electronic states, magnetic ones included. The values in HSE06-D3(BJ), rev-vdW-DF2 and RPBE are such single points on r²SCAN+rVV10's structures, and not those methods' own minima or saddles. RPBE has no dispersion term, so can put a state that dispersion binds, as it does a large adsorbed molecule, far too high.", "search": "Paths were searched with the potential PET-MAD (PET-MAD-S 1.6, learned from r²SCAN without spin), with D3(BJ) added. It relaxed 32 chains of images to 8 given ends, and found 31 paths, repeats included. 6 of the lowest paths were then tried in DFT. The record gives one that runs downhill from the gas if there is one, and otherwise the lowest, preferring those without side reactions. Each saddle has a negative curvature in DFT, and was followed down on both sides. A lower path, or another reaction altogether, may exist.", "zero_point_terms": "They are harmonic, from the vibrations of 6 atoms at and around the reacting bonds, with all the others held. Each is for r²SCAN+rVV10's own states, and needn't suit a method whose value is between others.", "warnings": "The optimiser's points go through the program's interface for dynamics, which can warn of a trajectory's energy whenever the search jumps to an unrelated structure. A real change of electronic state at a given structure shows against its single point, and is then listed as a doubt."}, "known_errors": ["This sort of step hasn't been checked against measurements. Where 17 of our saddles' energies from the gas were set against experiments, mostly for small molecules on silicon and metals, r²SCAN+rVV10 was off by 0.38 eV on average (70% of their mean size), and too low in 16. On the same structures the error was 0.30 eV (55%) in rev-vdW-DF2, 0.28 eV (51%) in RPBE.", "In 94 random steps of this kind, a second search with two to four times the tries found a path more than 0.1 eV lower, or one with no barrier, in 6, where barriers averaged 1.0 eV. Six slower ones hadn't ended, and neither search can find a mechanism that wasn't among its routes.", "On our structures, mostly of non-metals, VASP's single points repeated 133 of r²SCAN+rVV10's barriers to 0.008 eV on average (1% of their mean size), and 159 reaction energies to 0.012 eV (1%). A finer k-mesh moved such values by under 0.01 eV on average (under 1%), and by 0.17 eV at most.", "Energies are electronic ones, extrapolated to no smearing, with no zero-point, thermal or entropy terms and no spin–orbit coupling. They hold for this slab and coverage, and the slab's size wasn't varied for this case."], "doubts": ["Some of these results are doubtful; see the notes after them."], "reacting_bonds": {"site_and_mechanism": "the Ge adatom takes a top Si atom's place, and pushes it out onto the surface"}, "outcome": "4 saddles were found on the path.", "values": [{"quantity": "barrier", "definition": "The energy of saddle 3 less that of the surface before the step. It's the path's largest rise from a minimum to a later saddle.", "eV": {"r²SCAN+rVV10": 1.29, "HSE06-D3(BJ)": 1.42, "rev-vdW-DF2": 1.21, "RPBE": 1.25}, "agreement": "The slab's 3 methods with dispersion span 0.21 eV, or 16% of r²SCAN+rVV10's value.", "zero_point_term_to_add_eV": {"r²SCAN+rVV10": -0.03}}, {"quantity": "reverse barrier", "definition": "The energy of saddle 3 less that of the path's end. It's the largest such rise on the way back from the path's end.", "eV": {"r²SCAN+rVV10": 0.99, "HSE06-D3(BJ)": 1.11, "rev-vdW-DF2": 0.88, "RPBE": 0.9}, "agreement": "The slab's 3 methods with dispersion span 0.23 eV, or 23% of r²SCAN+rVV10's value.", "zero_point_term_to_add_eV": {"r²SCAN+rVV10": -0.02}}, {"quantity": "reaction energy", "definition": "The energy of the path's end less that of the surface before the step. It's negative where the step releases energy. The product is the minimum in which this path ends, and may not be the lowest.", "eV": {"r²SCAN+rVV10": 0.3, "HSE06-D3(BJ)": 0.3, "rev-vdW-DF2": 0.33, "RPBE": 0.35}, "agreement": "The slab's 3 methods with dispersion agree on the sign, and span 0.03 eV, or 10% of r²SCAN+rVV10's value. RPBE, without dispersion, has the same sign as r²SCAN+rVV10.", "zero_point_term_to_add_eV": {"r²SCAN+rVV10": 0.0}}, {"quantity": "reaction energy to the lowest product found", "definition": "The same equation's energy, to the lowest product of a separate search over sites and conformers, which a learned potential proposed and DFT relaxed. No path to that product was calculated. This case's series take this value. In it Si10 is bonded to Si11, Si15 and Si27; Ge145 is bonded to Si22, Si26 and Si9.", "eV": {"r²SCAN+rVV10": 0.06, "HSE06-D3(BJ)": 0.08, "rev-vdW-DF2": 0.08, "RPBE": 0.09}, "agreement": "The slab's 3 methods with dispersion agree on the sign, and span 0.02 eV. RPBE, without dispersion, has the same sign as r²SCAN+rVV10."}], "rate_constants": {"about": "log₁₀ of rates in s⁻¹ over one saddle at one site, by harmonic transition-state theory. Each takes its method's energies, and r²SCAN+rVV10's quantum vibrations of the atoms that the zero-point terms cover, with those under 50 cm⁻¹ raised to that. The spread is that of the methods with dispersion. It isn't the whole error, since tunnelling, other paths, anharmonic motion and the other atoms' entropy are left out. None is given where a barrier is too low for the theory, or from a molecule that the method binds by under 3kT. They haven't been checked against measurements, and aren't rates of growth or etching.", "tables": [{"of": "From the surface before the step over saddle 3.", "rates": [{"celsius": 400, "log10_per_second": {"r²SCAN+rVV10": 3.5, "HSE06-D3(BJ)": 2.6, "rev-vdW-DF2": 4.1, "RPBE": 3.8}, "spread_in_decades": 1.5}, {"celsius": 600, "log10_per_second": {"r²SCAN+rVV10": 5.7, "HSE06-D3(BJ)": 5.0, "rev-vdW-DF2": 6.2, "RPBE": 5.9}, "spread_in_decades": 1.2}, {"celsius": 800, "log10_per_second": {"r²SCAN+rVV10": 7.1, "HSE06-D3(BJ)": 6.5, "rev-vdW-DF2": 7.5, "RPBE": 7.3}, "spread_in_decades": 1.0}, {"celsius": 1000, "log10_per_second": {"r²SCAN+rVV10": 8.1, "HSE06-D3(BJ)": 7.6, "rev-vdW-DF2": 8.4, "RPBE": 8.2}, "spread_in_decades": 0.8}]}, {"of": "Backwards from the path's end over saddle 3.", "rates": [{"celsius": 400, "log10_per_second": {"r²SCAN+rVV10": 5.8, "HSE06-D3(BJ)": 4.8, "rev-vdW-DF2": 6.5, "RPBE": 6.4}, "spread_in_decades": 1.7}, {"celsius": 600, "log10_per_second": {"r²SCAN+rVV10": 7.5, "HSE06-D3(BJ)": 6.7, "rev-vdW-DF2": 8.1, "RPBE": 8.0}, "spread_in_decades": 1.4}, {"celsius": 800, "log10_per_second": {"r²SCAN+rVV10": 8.5, "HSE06-D3(BJ)": 7.9, "rev-vdW-DF2": 9.0, "RPBE": 8.9}, "spread_in_decades": 1.1}, {"celsius": 1000, "log10_per_second": {"r²SCAN+rVV10": 9.2, "HSE06-D3(BJ)": 8.8, "rev-vdW-DF2": 9.7, "RPBE": 9.6}, "spread_in_decades": 0.9}]}]}, "notes": ["Where two minima follow each other on the path, the saddle between them wasn't located. They can differ in conformation or in bonding.", "HSE06-D3(BJ)'s values are less sure, since the program warned of the surface before the step, saddle 1, saddle 2, saddle 3, saddle 4 and the path's end (dispersion reference change).", "In HSE06-D3(BJ) the atoms' moments differ much from r²SCAN+rVV10's in saddle 3.", "In rev-vdW-DF2 the atoms' moments differ much from r²SCAN+rVV10's in saddle 3."], "states": {"about": "All of these are r²SCAN+rVV10's, unless a key names another method. An atom's number is its place in the cell, and a bonded neighbour is any atom within about 1.3 times the sum of the covalent radii, which at a saddle can be a mere contact. Energies count from the surface before the step, with any arriving gas far away. An imaginary wavenumber is from DFT's curvature along a direction that the optimiser's model gave, so its size is a lower limit. Bader's charges are left out where their basins were doubtful, and on a slab with covalent bonds between like atoms, where their signs can mislead. Löwdin's are on another scale, and are too positive by the electrons that their orbitals miss, as their mean shows. Atoms' moments are Hirshfeld's. A slab's gap and edges are those of the whole thin slab at its k-points, surface states and underside included, so they aren't the material's own. Those points omit Γ, so they can overstate even the slab's gap, and serve only to compare states. The dipole is the whole cell's, and is positive where its positive end is on top.", "in_order": [{"state": "the surface before the step", "is": "a minimum", "energy_eV": 0.0, "bonded_neighbours_Å": {"Ge145": "Si6 2.42, Si10 2.48, Si22 2.50", "Si6": "Si18 2.37, Si5 2.41, Si22 2.44, Ge145 2.42"}, "loewdin_charges_e": {"Ge145": 0.01, "Si6": 0.12, "mean of all atoms": 0.04}, "gap_eV": {"r²SCAN+rVV10": 0.72, "HSE06-D3(BJ)": 1.09}, "band_edges_from_the_vacuum_eV": {"r²SCAN+rVV10": {"highest_filled": -5.29, "lowest_empty": -4.57}, "HSE06-D3(BJ)": {"highest_filled": -5.45, "lowest_empty": -4.35}}, "dipole_e_Å": -0.22}, {"state": "the path's start", "is": "a minimum", "energy_eV": 0.0}, {"state": "intermediate 1", "is": "a minimum", "energy_eV": 0.2}, {"state": "saddle 1", "is": "a saddle", "energy_eV": 0.59, "imaginary_wavenumber_per_cm": 43, "bonded_neighbours_Å": {"Ge145": "Si10 2.40, Si6 2.49, Si22 2.71", "Si6": "Si18 2.38, Si5 2.38, Si22 2.38, Ge145 2.49"}, "loewdin_charges_e": {"Ge145": 0.17, "Si6": 0.15, "mean of all atoms": 0.04}, "gap_eV": {"r²SCAN+rVV10": 0.79, "HSE06-D3(BJ)": 1.18}, "dipole_e_Å": -0.24}, {"state": "intermediate 2", "is": "a minimum", "energy_eV": 0.28, "other_bonds_since_the_reactants": "Si9–Ge145 formed, and Si22–Ge145 parted"}, {"state": "saddle 2", "is": "a saddle", "energy_eV": 0.38, "imaginary_wavenumber_per_cm": 53, "bonded_neighbours_Å": {"Ge145": "Si6 2.55, Si9 2.56, Si10 2.66, Si5 2.67", "Si6": "Si22 2.32, Si18 2.37, Si5 2.46, Ge145 2.55"}, "loewdin_charges_e": {"Ge145": 0.12, "Si6": 0.12, "mean of all atoms": 0.04}, "gap_eV": {"r²SCAN+rVV10": 0.83, "HSE06-D3(BJ)": 1.19}, "dipole_e_Å": -0.16, "other_bonds_since_the_reactants": "Si5–Ge145 and Si9–Ge145 formed, and Si22–Ge145 parted"}, {"state": "intermediate 3", "is": "a minimum", "energy_eV": 0.28, "other_bonds_since_the_reactants": "Si5–Ge145 and Si9–Ge145 formed, and Si10–Ge145 and Si22–Ge145 parted"}, {"state": "saddle 3", "is": "a saddle", "energy_eV": 1.29, "imaginary_wavenumber_per_cm": 249, "bonded_neighbours_Å": {"Ge145": "Si6 2.33, Si5 2.48, Si10 2.61, Si22 2.66", "Si6": "Ge145 2.33, Si18 2.35, Si22 2.41"}, "loewdin_charges_e": {"Ge145": 0.1, "Si6": 0.04, "mean of all atoms": 0.04}, "moments_muB": {"cell": 2.0, "Si6": 0.38, "Si5": 0.28, "Ge145": 0.23, "Si10": 0.15}, "gap_eV": {"r²SCAN+rVV10": 0.19, "HSE06-D3(BJ)": 0.4}, "dipole_e_Å": -0.21, "other_bonds_since_the_reactants": "Si5–Ge145 formed, and Si5–Si6 parted"}, {"state": "intermediate 4", "is": "a minimum", "energy_eV": 0.79, "other_bonds_since_the_reactants": "Si5–Ge145 and Si18–Ge145 formed, and Si5–Si6 and Si10–Ge145 parted"}, {"state": "saddle 4", "is": "a saddle", "energy_eV": 0.99, "imaginary_wavenumber_per_cm": 124, "bonded_neighbours_Å": {"Ge145": "Si6 2.24, Si5 2.38, Si18 2.51, Si22 2.76", "Si6": "Ge145 2.24, Si22 2.42"}, "loewdin_charges_e": {"Ge145": 0.12, "Si6": 0.16, "mean of all atoms": 0.04}, "gap_eV": {"r²SCAN+rVV10": 0.88, "HSE06-D3(BJ)": 1.28}, "dipole_e_Å": -0.25, "other_bonds_since_the_reactants": "Si5–Ge145 and Si18–Ge145 formed, and Si5–Si6, Si6–Si18 and Si10–Ge145 parted"}, {"state": "the path's end", "is": "a minimum", "energy_eV": 0.3, "bonded_neighbours_Å": {"Ge145": "Si6 2.39, Si18 2.43, Si5 2.47, Si22 2.54", "Si6": "Si10 2.39, Si22 2.39, Ge145 2.39"}, "loewdin_charges_e": {"Ge145": 0.03, "Si6": 0.05, "mean of all atoms": 0.04}, "gap_eV": {"r²SCAN+rVV10": 0.71, "HSE06-D3(BJ)": 1.08}, "dipole_e_Å": -0.24, "other_bonds_since_the_reactants": "Si5–Ge145, Si6–Si10 and Si18–Ge145 formed, and Si5–Si6, Si6–Si18 and Si10–Ge145 parted"}]}, "structures": {"about": "Positions in Å of the reacting groups and the atoms that hold them, with the vacuum along +z. The slab is periodic in its plane, so two bonded atoms may be printed a cell apart. The minima and saddles are r²SCAN+rVV10's.", "the path's start": "Si5 0.46 3.71 15.54; Si6 2.84 3.85 15.20; Si9 0.82 7.39 14.68; Si10 3.08 7.35 15.30; Si18 3.61 1.90 14.08; Si22 3.67 5.62 13.75; Ge145 4.40 5.44 16.14", "saddle 1": "Si5 0.28 3.71 15.48; Si6 2.61 3.85 15.01; Si9 0.53 7.28 15.44; Si10 2.78 7.53 14.70; Si18 3.58 1.90 14.06; Si22 3.61 5.60 13.73; Ge145 3.16 5.86 16.39", "saddle 2": "Si5 0.42 3.77 15.36; Si6 2.85 3.93 14.99; Si9 0.88 7.26 14.99; Si10 3.30 7.42 15.35; Si18 3.59 1.87 14.07; Si22 3.71 5.73 13.82; Ge145 1.87 5.59 16.66", "saddle 3": "Si5 0.14 4.01 15.57; Si6 4.33 3.71 15.23; Si9 0.82 7.57 14.60; Si10 2.99 7.23 15.37; Si18 3.70 1.80 14.02; Si22 3.63 5.54 13.83; Ge145 2.44 4.78 16.09", "saddle 4": "Si5 0.11 3.62 15.54; Si6 4.61 4.32 15.69; Si9 1.03 7.37 14.74; Si10 3.25 7.44 15.46; Si18 3.58 1.86 14.03; Si22 3.68 5.69 13.93; Ge145 2.48 3.68 15.39", "the path's end": "Si5 0.37 3.68 15.57; Si6 4.37 5.50 16.05; Si9 0.80 7.37 14.68; Si10 3.06 7.36 15.32; Si18 3.61 1.89 14.07; Si22 3.70 5.65 13.76; Ge145 2.82 3.83 15.30"}, "notes_on_the_results": {"doubts": ["The program warned of the lowest product in HSE06-D3(BJ) (dispersion reference change).", "The total spin changes between the path's start and intermediate 1. The crossing between the spin states wasn't calculated, and may lie higher or slow the step.", "The total spin changes between intermediate 1 and saddle 1. The crossing between the spin states wasn't calculated, and may lie higher or slow the step.", "The total spin changes between intermediate 3 and saddle 3. The crossing between the spin states wasn't calculated, and may lie higher or slow the step.", "The total spin changes between saddle 3 and intermediate 4. The crossing between the spin states wasn't calculated, and may lie higher or slow the step.", "The single point of saddle 3 has a force of 0.36 eV/Å, where the run that made its structure had 0.01.", "The program warned of the electronic state or energy of saddle 3 (changed order)."]}, "run_times": ["relaxations with the learned potential PET-MAD and D3(BJ), 5 runs (145 atoms): 46 to 276 s each on 8 vCPUs (AMD EPYC, Intel Xeon).", "r²SCAN+rVV10 relaxation in our DFT code, with the learned potential PET-MAD choosing the steps, 7 runs (145 atoms): 51 to 113 s each on 16 vCPUs (AMD EPYC).", "r²SCAN+rVV10 single point in our DFT code, with a search for lower electronic states, 24 runs (145 atoms): 121 to 908 s each on 16 vCPUs (AMD EPYC).", "search for the step's paths with the learned potential PET-MAD and D3(BJ) (145 atoms): 7,180 s on 16 vCPUs (AMD EPYC).", "r²SCAN+rVV10 search for saddles and their ends in our DFT code, with the learned potential PET-MAD choosing the steps, 2 runs (145 atoms): 9,682 to 38,045 s each on 16 vCPUs (AMD EPYC).", "rev-vdW-DF2 single point in our DFT code, with a search for lower electronic states, 2 runs (145 atoms): 58 to 113 s each on 16 vCPUs (AMD EPYC).", "RPBE single point in our DFT code, with a search for lower electronic states, 2 runs (145 atoms): 43 to 74 s each on 16 vCPUs (AMD EPYC).", "HSE06-D3(BJ) single point in our DFT code, with a search for lower electronic states (145 atoms): 19 s on one H200.", "rev-vdW-DF2 single points on 5 structures in our DFT code, with a search for lower electronic states (145 atoms): 705 s on 16 vCPUs (AMD EPYC).", "RPBE single points on 5 structures in our DFT code, with a search for lower electronic states (145 atoms): 614 s on 16 vCPUs (AMD EPYC).", "HSE06-D3(BJ) single points on 5 structures in our DFT code, with a search for lower electronic states (145 atoms): 102 s on one H200.", "r²SCAN+rVV10 force constants by finite differences in our DFT code, 6 runs (145 atoms): 421 to 2,862 s each on 16 vCPUs (AMD EPYC).", "HSE06-D3(BJ) single point in our DFT code, with a search for lower electronic states (145 atoms): 20 s on one H100."]}